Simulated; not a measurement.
{"formula": "AlSe", "space_group": "P-6m2", "property": "Bader charges", "method": {"name": "r²SCAN+rVV10, with Bader's analysis of the density", "program": "our DFT code", "known_error": "In our tests on over 100 crystals, our DFT code's and VASP's mean charges of an element differed by 0.01 e in the median, and by about 0.3 e at most, in perchlorates, where our DFT code's match a calculation with all the electrons."}, "notes": ["A Bader charge is not an oxidation state: in a salt it's usually smaller, and in an alloy it also counts how the atoms share the space.", "Our own script averages the atoms' charges, and gives any maximum of the density on a bond between two like atoms of a non-metal or metalloid to those atoms.", "The remaining notes are on the crystal's structure and ground state.", "The gap in r²SCAN+rVV10 is typically 20 to 30% too narrow, by our tests."], "caution": "Some of these results are doubtful; see the notes after them.", "structure": {"cell": {"a": 3.747, "c": 16.442}, "sites": [["Al", "2g", 0, 0, 0.0784], ["Al", "2h", "1/3", "2/3", 0.4216], ["Se", "2g", 0, 0, 0.352], ["Se", "2i", "2/3", "1/3", 0.148]], "relaxed_in": "r²SCAN+rVV10", "starting_structure": "a calculated one from the Alexandria database"}, "values": {"mean_charges_e": {"Al": null, "Se": -1.49}, "mean_basin_volumes_Å3": {"Al": 9.5, "Se": 37.2}, "electrons_outside_the_atoms_per_formula_unit": null}, "ground_state": {"method": "r²SCAN+rVV10", "program": "our DFT code", "energy_above_hull_meV_per_atom": 11, "magnetic_order": "none"}, "notes_on_the_results": {"notes": ["The density has maxima away from the nuclei, whose 0.37 electrons per formula unit belong to no atom.", "Some are so faint that a small change of the density could remove them. Al has +1.86 e with them and about +1.49 without, so its charge is not settled.", "The basins leave out 7% of the cell, where the density is under 0.001 electrons per bohr³ or belongs to no atom."]}, "run_times": {"this_property": ["Our DFT code, r²SCAN+rVV10 single point with Bader charges (8 atoms, 300 k-points): 19 s on 4 vCPUs (AMD EPYC)."]}}